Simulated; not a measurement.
{"material": "amorphous Si₇₄B₁₇Ge₉ oxide", "family": "silicate glasses and oxynitrides", "design": {"base": "Si", "second": "B", "second_percent": 17, "third": "Ge", "third_percent": 9, "fourth": null, "fourth_percent": 0, "nitrogen": 0}, "nominal_atomic_percent": {"B": 5.83, "Ge": 3.09, "O": 65.69, "Si": 25.39}, "method": "One cell of this glass, which learned potentials quenched from the melt and DFT then relaxed. One cell's values scatter about the glass's. Springs kept the hot anions from pairing. So fast a quench leaves more disorder than a real glass has, and the composition may really crystallise or unmix. VASP then calculated the cells in r²SCAN+rVV10 at one k-point, without spin. A cell counts as relaxed if no force is over 0.15 eV/Å. A learned potential proposes how the ions follow a strain or a field, and directions in which it slides are pinned. That can leave one cell's modulus a fifth too high. The moduli are Voigt's averages, an upper bound. Neighbours are counted within 1.32 times the cation's usual distance to its three nearest anions, and their means are over the cations. The mean bond length averages each kind of bond's median. The formation energy is from the elements' crystals and molecules, whose runs had their own cutoff and k-meshes, with no correction. The electrons' responses are plain r²SCAN's. The spectrum is of independent electrons on a finer mesh, with the empty bands raised by HSE06's shift. Tauc's line is fitted where α is 30,000 to 200,000 per cm, and no gap is given where it ends well below the cells' lowest transitions. The index is at 633 nm, from ε∞ in a finite field, with that spectrum's dispersion.", "check_against_measurements": {"summary": "Against measurements on dense films and bulk glasses of oxides and oxynitrides, this method's mean error, and its root-mean-square error in a change, were: density 1% low and 5% (45 cases); Young's modulus 18% low and 21% (29 cases); index 1% high and 3% (34 cases); dielectric constant κ 3% low and 37% (76 cases); Tauc gap 13% low and 23% (31 cases, and 1 with no value). Over amorphous materials of all sorts, they were 1% high and 2% for 50 bond lengths, and 1% high and 13% for 53 coordination numbers. No formation energy or thermal conductivity was compared.", "properties": {"density": {"bar": "met", "least_change_taken_as_resolved": "12%"}, "Young's modulus": {"bar": "missed, with an error in a change of 21% (23% among films), against a bar of 11% and 64% for predicting no change", "least_change_taken_as_resolved": "26%"}, "refractive index": {"bar": "missed, with an error in a change of 4.1% among films, against a bar of 3.5% and 19% for predicting no change", "least_change_taken_as_resolved": "7%"}, "dielectric constant κ": {"bar": "missed, with an error in a change of 37% (45% among films), against a bar of 15% and 90% for predicting no change", "least_change_taken_as_resolved": "57%"}, "Tauc gap": {"bar": "missed, with an error in a change of 23%, against a bar of 9% and 39% for predicting no change", "least_change_taken_as_resolved": "26%"}, "mean bond length": {"bar": "missed, with an error in a change of 2.7% among films, against a bar of 2% and 22% for predicting no change", "least_change_taken_as_resolved": "4%"}, "mean coordination number": {"bar": "missed, with an error in a change of 13% (15% among films), against a bar of 10% and 69% for predicting no change", "least_change_taken_as_resolved": "17%"}}}, "atoms_in_the_cell": {"B": 6, "Ge": 3, "O": 65, "Si": 25}, "density_g_per_cm3": 2.259, "youngs_modulus_gpa": 52.468, "mean_coordination": 3.853, "mean_bond_length_angstrom": 1.597, "formation_energy_ev_per_atom": -2.77, "static_dielectric_constant": 3.826, "refractive_index": 1.468, "tauc_gap_ev": 6.464, "bulk_modulus_gpa": 28.531, "shear_modulus_gpa": 21.981, "electronic_dielectric_constant": 2.131, "hse06_gap_between_levels_at_gamma_ev": 5.807, "failures": [], "structure_from_the_learned_potential": {"cubic_cell_side_angstrom": 11.42, "positions_angstrom": {"B": [[1.302, 8.366, 3.853], [5.04, 0.424, 7.231], [2.931, 6.643, 3.44], [11.098, 4.246, 10.837], [6.981, 8.449, 2.27], [2.881, 3.185, 4.362]], "Ge": [[9.169, 10.124, 1.802], [2.364, 11.243, 10.362], [0.403, 1.43, 10.476]], "O": [[9.765, 4.386, 11.08], [8.033, 1.543, 10.497], [5.439, 3.855, 2.378], [6.005, 5.184, 5.406], [0.294, 3.04, 11.086], [3.959, 1.915, 1.324], [4.292, 3.57, 8.193], [3.929, 6.008, 4.057], [6.214, 1.836, 3.783], [4.826, 8.652, 5.457], [1.141, 8.97, 2.636], [1.798, 1.201, 9.377], [6.749, 6.984, 7.41], [10.413, 0.682, 9.809], [7.208, 7.749, 1.148], [4.294, 10.72, 7.052], [3.401, 4.485, 0.765], [7.84, 9.453, 2.658], [1.103, 0.21, 0.174], [2.165, 9.726, 9.538], [2.547, 8.921, 6.44], [6.759, 3.147, 8.592], [6.188, 0.604, 0.68], [8.387, 6.337, 5.544], [5.676, 1.033, 6.184], [0.627, 9.312, 4.789], [11.095, 9.075, 10.049], [8.12, 3.91, 6.441], [10.352, 10.581, 3.021], [7.381, 5.57, 11.151], [6.286, 7.782, 10.161], [5.942, 8.253, 3.137], [1.388, 0.152, 3.438], [2.823, 3.476, 3.038], [8.839, 8.59, 7.429], [6.495, 9.308, 8.268], [5.075, 2.414, 10.506], [8.808, 0.232, 1.124], [2.792, 6.707, 2.11], [8.381, 11.264, 8.332], [2.547, 6.712, 10.996], [4.328, 8.209, 8.091], [5.062, 6.04, 8.98], [1.162, 7.362, 8.847], [0.389, 5.322, 10.407], [9.872, 8.894, 0.826], [5.002, 6.502, 0.675], [9.184, 2.4, 8.296], [1.949, 7.286, 4.228], [8.537, 9.38, 10.003], [3.806, 0.629, 4.365], [6.002, 10.682, 4.231], [7.407, 8.712, 5.332], [7.646, 2.543, 1.655], [3.875, 3.643, 5.152], [9.494, 6.958, 10.423], [3.969, 11.344, 10.984], [1.932, 2.338, 4.894], [0.354, 9.607, 7.57], [8.633, 4.982, 8.832], [5.062, 1.031, 8.434], [2.488, 5.138, 8.882], [1.628, 11.392, 5.976], [3.767, 5.707, 6.697], [7.699, 4.121, 3.839]], "Si": [[3.948, 3.44, 1.863], [7.67, 1.267, 0.632], [5.781, 7.62, 8.605], [9.716, 8.533, 10.666], [6.425, 6.857, 0.028], [8.959, 1.086, 9.221], [3.461, 6.106, 0.75], [4.107, 9.135, 6.824], [1.288, 9.854, 6.303], [8.04, 9.649, 8.468], [5.31, 2.565, 8.907], [3.965, 5.164, 8.224], [5.432, 0.707, 4.618], [4.421, 5.165, 5.347], [6.786, 3.107, 2.929], [4.79, 1.205, 0.125], [0.448, 10.308, 3.288], [6.072, 9.099, 4.539], [8.171, 3.643, 8.029], [7.879, 7.64, 6.459], [7.59, 4.913, 5.292], [1.641, 6.13, 9.786], [2.234, 0.777, 4.696], [8.799, 5.495, 10.367], [0.851, 8.931, 8.995]]}}, "structure_relaxed_by_dft": {"cubic_cell_side_angstrom": 11.417, "positions_angstrom": {"B": [[1.32, 8.381, 3.837], [5.052, 0.419, 7.23], [2.936, 6.648, 3.44], [11.095, 4.237, 10.831], [6.979, 8.444, 2.27], [2.87, 3.197, 4.367]], "Ge": [[9.165, 10.127, 1.801], [2.363, 11.22, 10.36], [0.407, 1.414, 10.467]], "O": [[9.759, 4.38, 11.091], [8.036, 1.541, 10.488], [5.434, 3.859, 2.374], [6.003, 5.179, 5.413], [0.297, 3.03, 11.064], [3.957, 1.912, 1.327], [4.305, 3.568, 8.175], [3.934, 6.009, 4.055], [6.217, 1.834, 3.77], [4.825, 8.635, 5.469], [1.162, 8.989, 2.621], [1.803, 1.18, 9.366], [6.746, 6.975, 7.414], [10.416, 0.664, 9.793], [7.209, 7.737, 1.151], [4.302, 10.715, 7.048], [3.397, 4.484, 0.756], [7.831, 9.461, 2.656], [1.096, 0.188, 0.176], [2.163, 9.712, 9.519], [2.541, 8.936, 6.447], [6.763, 3.144, 8.602], [6.191, 0.603, 0.678], [8.373, 6.339, 5.54], [5.699, 1.022, 6.182], [0.647, 9.34, 4.775], [11.094, 9.046, 10.046], [8.114, 3.913, 6.445], [10.361, 10.576, 3.014], [7.368, 5.545, 11.164], [6.31, 7.764, 10.156], [5.946, 8.238, 3.147], [1.406, 0.171, 3.437], [2.826, 3.478, 3.039], [8.838, 8.58, 7.439], [6.494, 9.301, 8.27], [5.068, 2.412, 10.507], [8.815, 0.247, 1.131], [2.795, 6.708, 2.107], [8.373, 11.26, 8.319], [2.53, 6.709, 10.989], [4.326, 8.208, 8.104], [5.062, 6.033, 8.984], [1.163, 7.347, 8.821], [0.378, 5.317, 10.387], [9.874, 8.894, 0.831], [4.989, 6.512, 0.662], [9.186, 2.399, 8.291], [1.965, 7.306, 4.228], [8.538, 9.389, 10.009], [3.804, 0.671, 4.383], [5.971, 10.672, 4.221], [7.403, 8.719, 5.339], [7.642, 2.556, 1.643], [3.868, 3.653, 5.158], [9.471, 6.953, 10.433], [3.966, 11.332, 10.989], [1.91, 2.361, 4.902], [0.338, 9.6, 7.563], [8.631, 4.98, 8.838], [5.073, 1.029, 8.434], [2.494, 5.125, 8.886], [1.626, 11.404, 5.984], [3.771, 5.722, 6.699], [7.696, 4.12, 3.839]], "Si": [[3.941, 3.441, 1.86], [7.672, 1.272, 0.628], [5.78, 7.612, 8.61], [9.713, 8.526, 10.671], [6.423, 6.844, 0.036], [8.96, 1.079, 9.213], [3.45, 6.106, 0.744], [4.103, 9.131, 6.831], [1.282, 9.866, 6.303], [8.039, 9.647, 8.473], [5.309, 2.564, 8.909], [3.965, 5.159, 8.219], [5.431, 0.713, 4.613], [4.417, 5.172, 5.347], [6.782, 3.111, 2.921], [4.787, 1.199, 0.129], [0.466, 10.327, 3.274], [6.061, 9.094, 4.543], [8.171, 3.643, 8.032], [7.873, 7.639, 6.462], [7.584, 4.911, 5.291], [1.633, 6.121, 9.774], [2.229, 0.805, 4.708], [8.788, 5.484, 10.378], [0.846, 8.914, 8.983]]}}, "run_times": ["melt and quench on the learned potential PET-MAD-S 1.6 (with VASP's single points, to correct its pressure), 6 runs (99 to 102 atoms): 6,474 to 9,592 s each on 4 vCPUs (AMD EPYC).", "r²SCAN+rVV10 relaxation in VASP, 6 runs (99 to 102 atoms): 583 to 1,943 s each on 16 vCPUs (AMD EPYC).", "r²SCAN response to a field in VASP, 4 runs (99 to 102 atoms): 1,254 to 2,352 s each on 16 vCPUs (AMD EPYC, Intel Xeon).", "r²SCAN+rVV10 force constants in VASP, 4 runs (99 to 102 atoms): 977 to 1,441 s each on 16 vCPUs (AMD EPYC).", "r²SCAN+rVV10 elastic constants in VASP, 6 runs (99 to 102 atoms): 1,922 to 2,957 s each on 16 vCPUs (AMD EPYC).", "HSE06 levels in VASP, 4 runs (99 to 102 atoms): 161 to 181 s each on 16 vCPUs (AMD EPYC, Intel Xeon).", "r²SCAN optical spectrum in VASP, 4 runs (99 to 102 atoms): 696 to 1,781 s each on 16 vCPUs (AMD EPYC).", "r²SCAN response to a field in VASP (again, by damped steps, as the Born charges had missed their sum rule), 3 runs (99 to 102 atoms): 2,292 to 2,994 s each on 16 vCPUs (AMD EPYC)."]}